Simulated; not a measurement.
{"formula": "Rb2Co2NpS4", "space_group": "C2/m", "property": "electric field gradients and quadrupole couplings", "method": {"name": "r²SCAN", "program": "dft", "known_error": "In our tests on 74 crystals, none a known magnet or with a U, 83 quadrupole couplings lay typically 10% from the measured ones, but small ones can be far off, and in four salts with nearly degenerate d orbitals Fe's Mössbauer splittings were mostly 1.6 to 3 times too large."}, "notes": ["The gradients are for atoms at rest. Vzz is the tensor's principal value of largest size. A coupling is the size of eQVzz/h, for the isotope's tabulated quadrupole moment Q (Stone, IAEA, INDC(NDS)-0833, 2021). A site's number counts its element's sites in the structure's order.", "Spin–orbit coupling is left out, which can move the gradients at and beside Np. In our tests it moved some heavy elements' by next to nothing, and Bi's in Bi₂Se₃ by over half.", "The gradients are those of the magnetic state, whose order, uneven filling of the orbitals or slight distortion can give a site a gradient or an asymmetry that the structure's symmetry forbids. Where it makes a site's atoms differ, the largest is given. An NQR line leaves out the hyperfine field of that order, which would split it.", "The remaining notes are on the crystal's structure and ground state.", "A partly filled 5f shell has several states in r²SCAN, and a calculation can end in one that is up to 0.1 eV per atom above the lowest, with another gap and another ranking of the magnetic orders. In our tests, r²SCAN's volumes for metals with moments on uranium, plutonium or americium ran from 6% too small to 15% too large.", "The ground state's moments on neptunium are the spins alone, without the orbital moments that spin–orbit coupling brings. The real moments on neptunium, and their order, may be quite different, and in many such metals they vanish.", "DFT can miss strong correlation in the 5f bands of neptunium, so the real states at the Fermi level may be quite different.", "r²SCAN can give a metal moments that are too large, or that the real one lacks, and can choose the wrong order.", "r²SCAN puts the magnetic metals Cr, Fe and Co too low in energy beside many of their compounds, so this crystal's energy above the hull may be too high."], "caution": "Some of these results are doubtful; see the notes after them.", "values": {"sites": {"Rb": {"Vzz_1e21_V_per_m2": -3.71, "asymmetry": 0.16, "isotope": "87Rb", "quadrupole_coupling_size_MHz": 12.0, "highest_NQR_line_MHz": 6.02}, "Co": {"Vzz_1e21_V_per_m2": -5.42, "asymmetry": 0.04, "Vzz_axis": "towards a neighbouring S", "isotope": "59Co", "quadrupole_coupling_size_MHz": 55.0, "highest_NQR_line_MHz": 11.8}, "Np": {"Vzz_1e21_V_per_m2": null}, "S1": {"Vzz_1e21_V_per_m2": -4.3, "asymmetry": 0.46, "isotope": "33S", "quadrupole_coupling_size_MHz": 7.22, "highest_NQR_line_MHz": 3.73}, "S2": {"Vzz_1e21_V_per_m2": 4.09, "asymmetry": 0.08, "isotope": "33S", "quadrupole_coupling_size_MHz": 6.86, "highest_NQR_line_MHz": 3.44}}}, "structure": {"cell": {"a": 14.636, "b": 3.962, "c": 7.845, "beta": 109.15}, "sites": [["Rb", "4i", 0.1317, 0, 0.5518], ["Co", "4i", 0.3144, 0, 0.0034], ["Np", "2a", 0, 0, 0], ["S", "4i", 0.2022, 0, 0.1617], ["S", "4i", 0.4715, 0, 0.2229]], "relaxed_in": "r²SCAN", "starting_structure": "a calculated one from the Alexandria database"}, "ground_state": {"method": "r²SCAN", "program": "dft", "energy_above_hull_meV_per_atom": 30, "magnetic_order": "ferrimagnetic", "kind_of_order_is_decided_in_this_method": false}, "notes_on_the_results": {"notes": ["In 10²¹ V/m², Vzz comes out as +15.5 (asymmetry 0.79) at Np. That isn't given as a value, since the f shell may be partly filled, and this calculation can't be relied on for which of its orbitals are filled.", "By Löwdin's projections, Co's d orbitals hold 7.68 electrons, and dxy + dx²−y² − (dxz + dyz)/2 − dz² is −0.23, with z along the axis of Vzz. These counts move charge from anions to cations, so they compare only between sites with like neighbours, and to about 0.03 electron. A positive imbalance makes Vzz more positive, but uneven p orbitals, which aren't counted, often outweigh it.", "At Rb, S1 and S2, a coarser mesh of k-points may change the gradient by up to a quarter, or by 0.04 × 10²¹ V/m² where it is small.", "The remaining notes are on the crystal's structure and ground state.", "The magnetic order is undecided, since the lowest states are too close to rank with confidence."]}, "run_times": {"this_property": ["r²SCAN single point with electric field gradients, with its SCF unconverged, 2 runs (9 atoms, 2,112 k-points, spin-polarised): 16 to 39 min each on 16 vCPUs (Intel Xeon).", "r²SCAN single point with electric field gradients (9 atoms, 2,112 k-points, spin-polarised): 13 min on 32 vCPUs (Intel Xeon).", "r²SCAN single point with electric field gradients (9 atoms, 864 k-points, spin-polarised): 17 min on 16 vCPUs (Intel Xeon).", "r²SCAN single point (9 atoms, 640 k-points, spin-polarised): 7.5 min on 16 vCPUs (Intel Xeon).", "Together these used 28 vCPU-hours."]}}